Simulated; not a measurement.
{"formula": "SrPdF6", "space_group": "R-3", "property": "spin–orbit splittings at the band edges", "method": {"name": "r²SCAN with spin–orbit coupling", "program": "dft", "known_error": "In our tests on 11 semiconductors with no atom heavier than tellurium, r²SCAN's split-off energies were typically 5% under the measured ones (in Carrier and Wei, arXiv:cond-mat/0403409), while its gaps are usually too narrow, and its spin splittings have had only one test against measurement (Sakano et al., arXiv:1205.3005)."}, "notes": ["The bands, and so the gap, were made self-consistent with spin–orbit coupling, with no atom moved.", "The crystal has an inversion, which with time reversal keeps every level twofold, so no band's spins are split.", "Coordinates of k are in the reciprocal axes of the conventional cell.", "The remaining notes are on the crystal's structure and ground state.", "In our tests on compounds of Rh, Ir, Pd, Pt or Au with oxygen or a halogen, the gap in r²SCAN was typically 30 to 50% narrower than HSE06's, which may itself be too wide."], "caution": "Some of these results are doubtful; see the notes after them.", "values": {"r²SCAN_gap_without_the_coupling_eV": 2.72, "r²SCAN_gap_with_the_coupling_eV": 2.69, "valence_top_at": "zone-boundary point k = (0.5, 0, 0.5)", "conduction_bottom_at": "zone-boundary point k = (0, 0.5, 1)", "valence_spin_splitting_meV": 0, "valence_spin_splitting_coefficient_α_eV_Å": 0, "conduction_spin_splitting_meV": 0, "conduction_spin_splitting_coefficient_α_eV_Å": 0}, "structure": {"cell": {"a": 5.281, "c": 15.099}, "sites": [["Sr", "3a", 0, 0, 0], ["Pd", "3b", 0, 0, 0.5], ["F", "18f", 0.0352, 0.3088, 0.4254]], "relaxed_in": "r²SCAN", "starting_structure": "a calculated one, made by putting other elements into a structure from the Materials Project or the Crystallography Open Database and relaxing it with the learned potential PET-OMat"}, "ground_state": {"method": "r²SCAN", "program": "dft", "energy_above_hull_meV_per_atom": 37, "magnetic_order": "none"}, "notes_on_the_results": {"notes": ["Without the coupling, the valence edge at the zone-boundary point k = (0.5, 0, 0.5) has three levels within 298 meV. With it, the second pair of levels there lies 228 meV lower than the first, and the third 383 meV lower. The closest fit to one threefold level has a split-off energy of 206 meV, with the reverse of the coupling's sign in p orbitals. That doesn't count as a value, since unrelated levels can fit an energy so far under their spread by chance.", "Without the coupling, the conduction edge isn't a threefold level that lies clear of the other bands, so it gets no split-off energy.", "The remaining notes are on the crystal's structure and ground state.", "The crystal lies 37 meV per atom above another structure of this formula, one built by analogy with a form of BaIrF₆, in space group R-3 too but with its atoms arranged differently."]}, "run_times": {"this_property": ["r²SCAN+SOC single point with band energies (8 atoms, 98 k-points, with a search for the band edges over many further k-points): 8 s on 16 vCPUs (AMD EPYC)."]}}